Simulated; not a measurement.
{"formula": "Ti3NiPd3", "space_group": "C2/m", "property": "electric field gradients and quadrupole couplings", "method": {"name": "r²SCAN", "program": "our DFT code", "known_error": "In our tests on 74 crystals, none a known magnet or with a U, 83 quadrupole couplings lay typically 10% from the measured ones, but small ones can be far off, and in four salts with nearly degenerate d orbitals Fe's Mössbauer splittings were mostly 1.6 to 3 times too large."}, "notes": ["The gradients are for atoms at rest. Vzz is the tensor's principal value of largest size. A coupling is the size of eQVzz/h, for the isotope's tabulated quadrupole moment Q (Stone, IAEA, INDC(NDS)-0833, 2021). A site's number counts its element's sites in the structure's order.", "The gradient at Ni is less sure than the known error says. In our repeats of gradients over 0.3 × 10²¹ V/m² that passed our other checks, our DFT code's and VASP's sizes differed by over a quarter at 17 of 48 sites of Ni and 12 of 44 of Ir, against 4% of all others.", "The gradients are those of the magnetic state, whose order, uneven filling of the orbitals or slight distortion can give a site a gradient or an asymmetry that the structure's symmetry forbids. Where it makes a site's atoms differ, the largest is given. An NQR line leaves out the hyperfine field of that order, which would split it."], "caution": "Some of these results are doubtful; see the notes after them.", "values": {"sites": {"Ti1": {"Vzz_1e21_V_per_m2": -0.56, "asymmetry": 0.39, "Vzz_axis": "along its bonds to Ni and Ti", "isotope": "49Ti", "quadrupole_coupling_size_MHz": 3.32, "highest_NQR_line_MHz": 0.7}, "Ti2": {"Vzz_1e21_V_per_m2": -2.1, "asymmetry": 0.47, "Vzz_axis": "at 23° to its shortest bond (to Ni)", "isotope": "49Ti", "quadrupole_coupling_size_MHz": 12.5, "highest_NQR_line_MHz": 2.62}, "Ni": {"Vzz_1e21_V_per_m2": 4.97, "asymmetry": 0.86, "isotope": "61Ni", "quadrupole_coupling_size_MHz": 19.5, "highest_NQR_line_MHz": 10.9}, "Pd1": {"Vzz_1e21_V_per_m2": -7.89, "asymmetry": 0.85, "isotope": "105Pd", "quadrupole_coupling_size_MHz": 126, "highest_NQR_line_MHz": 34.1}, "Pd2": {"Vzz_1e21_V_per_m2": -8.02, "asymmetry": 0.94, "isotope": "105Pd", "quadrupole_coupling_size_MHz": 128, "highest_NQR_line_MHz": 34.2}, "Pd3": {"Vzz_1e21_V_per_m2": -3.52, "asymmetry": 0.92, "isotope": "105Pd", "quadrupole_coupling_size_MHz": 56.2, "highest_NQR_line_MHz": 15.1}}}, "structure": {"cell": {"a": 6.159, "b": 7.981, "c": 8.563, "beta": 92.62}, "sites": [["Ti", "4i", 0.1865, 0, 0.437], ["Ti", "8j", 0.1808, 0.1876, 0.766], ["Ni", "4i", 0.4894, 0, 0.7378], ["Pd", "4g", 0, 0.3253, 0], ["Pd", "4h", 0, 0.2944, 0.5], ["Pd", "4i", 0.1405, 0, 0.1246]], "relaxed_in": "r²SCAN", "starting_structure": "a calculated one from the Alexandria database"}, "ground_state": {"method": "r²SCAN", "program": "our DFT code", "energy_above_hull_meV_per_atom": 91, "magnetic_order": "ferromagnetic", "kind_of_order_is_decided_in_this_method": false}, "notes_on_the_results": {"notes": ["The gradient at Pd1, Pd2 and Pd3 is what is left of large parts that cancel. In our repeats of gradients over 0.3 × 10²¹ V/m² that passed our other checks, our DFT code's and VASP's sizes differed by over a quarter at 3 of 36 sites of Pd and 12 of 55 of Pt.", "At Ni, Pd1, Pd2 and Pd3, a coarser mesh of k-points may change the gradient by up to a quarter, or by 0.04 × 10²¹ V/m² where it is small.", "Where the asymmetry is near 1, Vzz's sign and axis say little.", "The remaining notes are on the crystal's structure and ground state.", "The magnetic order is undecided, since the lowest states are too close to rank with confidence. DFT often gives a metal weak moments that the real one lacks, so this one's may not be real."]}, "run_times": {"this_property": ["Our DFT code, r²SCAN single point with electric field gradients, 2 runs (14 atoms, spin-polarised): 2.0 min (486 k-points) and 2.1 min (864 k-points) on 16 vCPUs."]}}